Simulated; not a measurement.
{"formula": "La2CuSb4", "space_group": "P-4m2", "property": "electron–phonon coupling and superconductivity", "method": {"name": "Harmonic phonons and their coupling to the electrons by linear response in r²SCAN, without spin–orbit coupling, and then the isotropic Eliashberg equations, with an assumed μ* of 0.13, the conventional value (arXiv:cond-mat/9604124), which we take at the phonons' root mean square energy", "program": "dft", "known_error": "In our tests on 39 superconductors it gave 0.3 to 5.5 times the measured transition temperature, and typically 1.3 times, on 20 its λ was typically 1.5 times the value inferred from experiment, and a few metals that hardly superconduct, or don't, got transitions of up to 12 K."}, "notes": ["The mesh of phonons stands for a supercell 13 Å wide. The electrons' smearing of 0.4 eV, with which the phonons were calculated, can hide a weak charge-density wave. For the sums over the Fermi surface, the phonons and their coupling were interpolated onto a much denser mesh.", "A transition temperature of zero means that none was found down to 0.1 K.", "Our own script gets the gap at 0 K, which is Δ and not 2Δ, from the isotropic transition by Mitrović's fit, the coherence length from that gap, and the penetration depth from λ and the plasma energy, as means over directions for a crystal without defects."], "caution": "Some of these results are doubtful; see the notes after them.", "structure": {"cell": {"a": 4.412, "c": 9.921}, "sites": [["La", "2g", 0, 0.5, 0.2364], ["Cu", "1a", 0, 0, 0], ["Sb", "1c", 0.5, 0.5, 0.5], ["Sb", "1d", 0, 0, 0.5], ["Sb", "2g", 0, 0.5, 0.8686]], "relaxed_in": "r²SCAN+rVV10", "starting_structure": "a calculated one from the Alexandria database"}, "values": {"electron_phonon_coupling_lambda": 0.39, "lambda_by_the_element_that_moves": {"La": 0.11, "Cu": 0.03, "Sb": 0.25}, "three_lowest_branches_share_of_lambda_percent": 24, "most_strongly_coupled_share_of_the_zone_that_gives_half_of_lambda_percent": 32, "superconducting_temperature_K": 0.14, "superconducting_temperature_at_other_mu_star_K": {"0.10": 0.36, "0.16": 0}, "superconducting_temperature_anisotropic_K": 0.84, "superconducting_temperature_by_mcmillans_formula_K": 0.17, "superconducting_temperature_by_allen_and_dynes_formula_K": 0.17, "superconducting_gap_meV": 0.022, "london_penetration_depth_nm": 50, "coherence_length_nm": 5500, "sommerfeld_coefficient_with_phonon_enhancement_mJ_per_K2_per_mol_of_formula_units": 8.3, "states_of_both_spins_at_fermi_level_per_eV_per_atom": 0.36, "plasma_energy_eV": 4.6, "root_mean_square_fermi_speed_1e6_m_per_s": 0.8, "coupling_weighted_logarithmic_mean_phonon_energy_meV": 9.8, "coupling_weighted_root_mean_square_phonon_energy_meV": 12, "lambda_times_mean_square_phonon_energy_meV2": 52, "phonon_energy_below_which_half_of_lambda_lies_meV": 10, "highest_phonon_energy_meV": 26}, "ground_state": {"method": "r²SCAN+rVV10", "program": "dft", "energy_above_hull_meV_per_atom": 6, "magnetic_order": "none"}, "notes_on_the_results": {"notes": ["The values aren't for the structure given, but for the one to which it relaxes again in r²SCAN without dispersion forces, where its volume is 1.6% larger.", "The anisotropic transition temperature is from equations that let the gap vary over the Fermi surface, and follow the density of states away from the Fermi level. At a quarter of that temperature, the middle 90% of the states at the Fermi level have gaps of 0.011 to 0.156 meV, a spread of 234% of their mean. With a transition under 1 K, that spread is unsure, and isn't among the values.", "With an eighth of the points on the mesh for the Fermi surface, λ comes out 1% lower, and the transition within 0.1 K. The full mesh's density of states is within 3% of the converged one. The phonons' own mesh wasn't refined. At q = (0, 0, 0.5), q = (0.5, 0, 0.5) and q = (0.5, 0.5, 0.5) in the reciprocal axes of the cell that is given, where a distortion would double the primitive cell, the phonons are merely interpolated, so an instability there could be missed.", "A run warned that the anisotropic equations gave gaps of both signs. An assumed μ* can then stand for too little repulsion, so their transition temperature may be too high.", "The anisotropic transition temperature is over three times the isotropic one. It and the gaps' spread may rest on the coupling between a few states, which the mesh may not resolve."]}, "run_times": {"this_property": ["r²SCAN single point, 2 runs (7 atoms): 11 s (75 k-points) and 29 s (432 k-points) on 4 vCPUs (Intel Xeon).", "r²SCAN relaxation (7 atoms, 196 k-points, 5 steps): 17 s on 4 vCPUs (AMD EPYC).", "r²SCAN relaxation (7 atoms, 432 k-points, 5 steps): 16 s on 16 vCPUs (Intel Xeon).", "r²SCAN DFPT electron–phonon coupling with its ground state, Boltzmann resistivity and Eliashberg equations (7 atoms, 216 k-points, 8-point q-mesh, 4,096-point fine k- and q-mesh): 35 min on 60 vCPUs (Intel Xeon).", "Together these used 35 vCPU-hours."]}}